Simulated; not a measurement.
{"formula": "FeGaSbO6", "space_group": "C2/c", "property": "infrared spectrum", "method": {"name": "r²SCAN+U (U = 2.5 eV on Fe), from the harmonic vibrations at Γ and the Born charges, with those charges from Berry phases, and with the electronic permittivity in HSE06", "program": "dft", "known_error": "In our tests of r²SCAN on 200 measured infrared and Raman lines of 41 crystals, half of the frequencies were within 1.6% and nine in ten within 7%, soft ones worst, but no intensity was compared with a measurement; none of those tests was on a magnet."}, "notes": ["In our tests HSE06's electronic permittivity was 5% below the measured one in MnO, and 7 to 25% below PBEsol+U's in four oxides.", "By symmetry, the optical modes are 11Ag + 13Bg, seen in Raman spectra alone; and 13Au + 14Bu, seen in infrared spectra alone.", "Only a few kinds of bond are examined in naming a mode's motion, so it may also stretch others.", "The magnetic order has less symmetry than the atoms, and the modes are averaged over its domains, so any splitting that it causes is left out.", "The lines are at their harmonic, transverse frequencies. Stability away from Γ wasn't calculated. Intensities are areas, averaged over directions and for a mole of the formula as it's written. A relative one has the largest as 100, and is null where symmetry forbids the line. Brackets give the direction of the field that is absorbed. Only the main shares of the kinetic energy are given.", "The values leave out spin–orbit coupling.", "The remaining notes are on the crystal's structure and ground state.", "In our tests on oxides, the gap in r²SCAN with a U missed measured ones by 0.5 eV on average, and was about as often too wide as too narrow.", "r²SCAN+U can choose the wrong magnetic order, or give one to a crystal that really has none."], "caution": "Some of these results are doubtful; see the notes after them.", "structure": {"cell": {"a": 5.164, "b": 8.762, "c": 8.552, "beta": 94.08}, "sites": [["Fe", "4a", 0, 0, 0], ["Ga", "4e", 0, 0.3281, 0.25], ["Sb", "4e", 0, 0.672, 0.25], ["O", "8f", 0.1356, 0.4998, 0.1171], ["O", "8f", 0.1625, 0.1663, 0.1312], ["O", "8f", 0.1655, 0.1657, 0.6324]], "relaxed_in": "r²SCAN+U (U = 2.5 eV on Fe)", "starting_structure": "a calculated one from the Alexandria database"}, "values": {"infrared_active_lines": 27, "strongest_line_cm-1": 533, "its_intensity_km_per_mol": 1042, "total_intensity_km_per_mol": 8726, "highest_polar_longitudinal_frequency_cm-1": 738, "lines": [{"frequency_cm-1": 76, "symmetry": "Au (∥ b)", "relative_intensity": 0, "raman_active": false, "kinetic_energy": "Fe 95%"}, {"frequency_cm-1": 84, "symmetry": "Bu (⊥ b)", "relative_intensity": 37, "raman_active": false, "kinetic_energy": "Fe 80%"}, {"frequency_cm-1": 118, "symmetry": "Bg", "relative_intensity": null, "raman_active": true, "kinetic_energy": "Ga 55%, Sb 39%"}, {"frequency_cm-1": 121, "symmetry": "Bg", "relative_intensity": null, "raman_active": true, "kinetic_energy": "Sb 54%, Ga 24%, O 23%"}, {"frequency_cm-1": 129, "symmetry": "Ag", "relative_intensity": null, "raman_active": true, "kinetic_energy": "Sb 47%, Ga 31%, O 21%"}, {"frequency_cm-1": 141, "symmetry": "Bu (⊥ b)", "relative_intensity": 0, "raman_active": false, "kinetic_energy": "Ga 59%, Sb 35%"}, {"frequency_cm-1": 168, "symmetry": "Bu (⊥ b)", "relative_intensity": 0, "raman_active": false, "kinetic_energy": "O 68%, Fe 30%"}, {"frequency_cm-1": 177, "symmetry": "Bg", "relative_intensity": null, "raman_active": true, "kinetic_energy": "Sb 38%, Ga 36%, O 26%"}, {"frequency_cm-1": 210, "symmetry": "Au (∥ b)", "relative_intensity": 0, "raman_active": false, "kinetic_energy": "Fe 42%, Ga 30%, Sb 21%"}, {"frequency_cm-1": 224, "symmetry": "Bu (⊥ b)", "relative_intensity": 95, "raman_active": false, "kinetic_energy": "O 49%, Fe 41%"}, {"frequency_cm-1": 233, "symmetry": "Bu (⊥ b)", "relative_intensity": 29, "raman_active": false, "kinetic_energy": "Fe 43%, O 32%, Ga 20%"}, {"frequency_cm-1": 240, "symmetry": "Bg", "relative_intensity": null, "raman_active": true, "kinetic_energy": "O 77%, Ga 15%"}, {"frequency_cm-1": 253, "symmetry": "Au (∥ b)", "relative_intensity": 0, "raman_active": false, "kinetic_energy": "O 86%"}, {"frequency_cm-1": 269, "symmetry": "Ag", "relative_intensity": null, "raman_active": true, "kinetic_energy": "Ga 60%, Sb 28%"}, {"frequency_cm-1": 272, "symmetry": "Au (∥ b)", "relative_intensity": 4, "raman_active": false, "kinetic_energy": "Fe 57%, Ga 20%"}, {"frequency_cm-1": 280, "symmetry": "Bu (⊥ b)", "relative_intensity": 74, "raman_active": false, "kinetic_energy": "O 66%, Fe 20%"}, {"frequency_cm-1": 287, "symmetry": "Au (∥ b)", "relative_intensity": 65, "raman_active": false, "kinetic_energy": "O 43%, Fe 38%, Ga 15%"}, {"frequency_cm-1": 299, "symmetry": "Ag", "relative_intensity": null, "raman_active": true, "kinetic_energy": "O 94%"}, {"frequency_cm-1": 305, "symmetry": "Au (∥ b)", "relative_intensity": 40, "raman_active": false, "kinetic_energy": "O 48%, Fe 31%, Sb 15%"}, {"frequency_cm-1": 321, "symmetry": "Ag", "relative_intensity": null, "raman_active": true, "kinetic_energy": "O 86%"}, {"frequency_cm-1": 328, "symmetry": "Bg", "relative_intensity": null, "raman_active": true, "kinetic_energy": "O 56%, Ga 38%"}, {"frequency_cm-1": 328, "symmetry": "Bu (⊥ b)", "relative_intensity": 1, "raman_active": false, "kinetic_energy": "O 41%, Fe 28%, Ga 17%"}, {"frequency_cm-1": 329, "symmetry": "Bu (⊥ b)", "relative_intensity": 7, "raman_active": false, "kinetic_energy": "O 45%, Sb 25%, Ga 21%"}, {"frequency_cm-1": 336, "symmetry": "Bg", "relative_intensity": null, "raman_active": true, "kinetic_energy": "O 61%, Sb 25%"}, {"frequency_cm-1": 348, "symmetry": "Au (∥ b)", "relative_intensity": 0, "raman_active": false, "kinetic_energy": "O 95%"}, {"frequency_cm-1": 357, "symmetry": "Bg", "relative_intensity": null, "raman_active": true, "kinetic_energy": "O 90%"}, {"frequency_cm-1": 360, "symmetry": "Bu (⊥ b)", "relative_intensity": 25, "raman_active": false, "kinetic_energy": "O 75%", "motion": "stretches Ga–O"}, {"frequency_cm-1": 384, "symmetry": "Bg", "relative_intensity": null, "raman_active": true, "kinetic_energy": "O 91%", "motion": "stretches Ga–O"}, {"frequency_cm-1": 409, "symmetry": "Ag", "relative_intensity": null, "raman_active": true, "kinetic_energy": "O 100%"}, {"frequency_cm-1": 412, "symmetry": "Au (∥ b)", "relative_intensity": 0, "raman_active": false, "kinetic_energy": "O 99%", "motion": "stretches Ga–O"}, {"frequency_cm-1": 426, "symmetry": "Bu (⊥ b)", "relative_intensity": 91, "raman_active": false, "kinetic_energy": "O 86%"}, {"frequency_cm-1": 428, "symmetry": "Ag", "relative_intensity": null, "raman_active": true, "kinetic_energy": "O 99%", "motion": "stretches Ga–O"}, {"frequency_cm-1": 449, "symmetry": "Au (∥ b)", "relative_intensity": 74, "raman_active": false, "kinetic_energy": "O 91%", "motion": "stretches Ga–O"}, {"frequency_cm-1": 481, "symmetry": "Ag", "relative_intensity": null, "raman_active": true, "kinetic_energy": "O 94%", "motion": "stretches Ga–O"}, {"frequency_cm-1": 484, "symmetry": "Bg", "relative_intensity": null, "raman_active": true, "kinetic_energy": "O 96%", "motion": "stretches Sb–O"}, {"frequency_cm-1": 503, "symmetry": "Bu (⊥ b)", "relative_intensity": 63, "raman_active": false, "kinetic_energy": "O 93%", "motion": "stretches Ga–O and Sb–O"}, {"frequency_cm-1": 508, "symmetry": "Bg", "relative_intensity": null, "raman_active": true, "kinetic_energy": "O 95%", "motion": "stretches Ga–O"}, {"frequency_cm-1": 522, "symmetry": "Ag", "relative_intensity": null, "raman_active": true, "kinetic_energy": "O 99%", "motion": "stretches Sb–O"}, {"frequency_cm-1": 533, "symmetry": "Bu (⊥ b)", "relative_intensity": 100, "raman_active": false, "kinetic_energy": "O 90%", "motion": "stretches Ga–O"}, {"frequency_cm-1": 546, "symmetry": "Au (∥ b)", "relative_intensity": 22, "raman_active": false, "kinetic_energy": "O 98%", "motion": "stretches Sb–O"}, {"frequency_cm-1": 552, "symmetry": "Bg", "relative_intensity": null, "raman_active": true, "kinetic_energy": "O 93%", "motion": "stretches Ga–O"}, {"frequency_cm-1": 582, "symmetry": "Au (∥ b)", "relative_intensity": 34, "raman_active": false, "kinetic_energy": "O 95%", "motion": "stretches Ga–O and Sb–O"}, {"frequency_cm-1": 586, "symmetry": "Ag", "relative_intensity": null, "raman_active": true, "kinetic_energy": "O 99%", "motion": "stretches Ga–O"}, {"frequency_cm-1": 593, "symmetry": "Bu (⊥ b)", "relative_intensity": 40, "raman_active": false, "kinetic_energy": "O 94%", "motion": "stretches Sb–O"}, {"frequency_cm-1": 599, "symmetry": "Ag", "relative_intensity": null, "raman_active": true, "kinetic_energy": "O 96%", "motion": "stretches Sb–O"}, {"frequency_cm-1": 624, "symmetry": "Au (∥ b)", "relative_intensity": 14, "raman_active": false, "kinetic_energy": "O 99%", "motion": "stretches Sb–O"}, {"frequency_cm-1": 657, "symmetry": "Bg", "relative_intensity": null, "raman_active": true, "kinetic_energy": "O 95%", "motion": "stretches Sb–O"}, {"frequency_cm-1": 696, "symmetry": "Bg", "relative_intensity": null, "raman_active": true, "kinetic_energy": "O 90%", "motion": "stretches Sb–O"}, {"frequency_cm-1": 701, "symmetry": "Au (∥ b)", "relative_intensity": 4, "raman_active": false, "kinetic_energy": "O 98%", "motion": "stretches Sb–O"}, {"frequency_cm-1": 703, "symmetry": "Bu (⊥ b)", "relative_intensity": 15, "raman_active": false, "kinetic_energy": "O 95%", "motion": "stretches Sb–O"}, {"frequency_cm-1": 732, "symmetry": "Ag", "relative_intensity": null, "raman_active": true, "kinetic_energy": "O 100%", "motion": "stretches Sb–O"}]}, "ground_state": {"method": "r²SCAN+U", "program": "dft", "energy_above_hull_meV_per_atom": 178, "magnetic_order": "ferrimagnetic"}, "notes_on_the_results": {"notes": ["The second strongest line, at 224 cm⁻¹, is 95% as strong as the strongest, so a small error could make them change places.", "The Born charges, as means over directions and each element's atoms, are 4.19 for Fe, 3.50 for Ga, 5.27 for Sb and −2.16 for O. A line's dipole needn't follow from the mean Born charges, since their principal values run from 2.58 to 6.13 for Fe, from 2.78 to 4.04 for Ga, from 3.56 to 6.59 for Sb and from −3.41 to −0.31 for O.", "The remaining notes are on the crystal's structure and ground state.", "The crystal's relaxation began in space group P-31c with 18 atoms in the primitive cell, and didn't keep that symmetry."]}, "run_times": {"this_property": ["r²SCAN+U finite-difference Γ-point phonons with their ground state (18 atoms, 196 k-points, spin-polarised): 34 min on 16 vCPUs (Intel Xeon).", "r²SCAN+U single point with Berry-phase polarisation, 55 runs (18 atoms, 320 k-points, spin-polarised): 45 s to 2.4 min each on 16 vCPUs, summing to 81 min.", "HSE06 single point (18 atoms, 60 k-points, spin-polarised): 1.8 min on 16 vCPUs (Intel Xeon).", "HSE06 DFPT permittivity and Born charges with their ground state (18 atoms, 60 k-points, further k-points of its own for the field's response, spin-polarised): 17 min on 32 vCPUs (Intel Xeon).", "Together these used 40 vCPU-hours."]}}